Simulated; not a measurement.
{"reaction": "[Hf(C₆H₅O₇)(OH)(H₂O)₃] ⇌ [Hf(C₆H₅O₇)(OH)₂(H₂O)₂]⁻ + H⁺", "what": "Loss of a proton from Hf(IV) with 1 × citrate, at a net charge of 0", "ligand": {"name": "citrate", "as_a_neutral_molecule": "C₆H₈O₇", "SMILES_without_its_movable_protons,_and_with_its_donors_numbered": "[O-:1]C(CC([O-:4])=[O:5])(CC([O-:6])=[O:7])C([O-:2])=[O:3]"}, "about": "An equilibrium in water at 25 °C and infinite dilution, of the sort that decides what wet etches, cleans and polishes dissolve and keep in solution. A complex here has one central atom, and is given in its lowest form found, with whatever number of bound waters that has. Ions and ligands are crossed to fill series, so many of these species would really precipitate, polymerise or react further, or form too slowly to be seen, and none of that is considered.", "series": ["Loss of a proton from M(IV) with 1 × citrate, at a net charge of 0", "Loss of a proton from Hf(IV) with 1 × L, at a net charge of 0", "Loss of a proton from Hf(IV) with n × citrate, at a net charge of 0", "Loss of a proton from Hf(IV) with 1 × citrate, at a net charge of q"], "method": {"solvent": "There are two models of the water, both inside a continuum. The fuller one gives each solute 12 explicit outer waters, beyond any that are bound to its centre. The other has no outer waters. The continuum has no hydrogen bonds, and hydrates small or highly charged ions too weakly, so without outer waters a reaction that neutralises charge is often too favourable by many powers of ten.", "structures": "The learned potential OrbMol-v2, with a cheap continuum and corrections from DFT, searched the number of bound waters, the donors, the protons' places, the shape and the conformation. The lowest forms were then relaxed in B3LYP-D4 by PySCF, in C-PCM water with SMD's radii, with def2-SVP on H to F, def2-TZVP on heavier atoms (less the main groups' f functions), and diffuse functions on N, chalcogens and halogens. They were ranked by their free energy in ωB97M-V, the main method, less 8 kJ/mol for each bound water, which is our estimate of its gain from outer waters. The lowest was given outer waters, as were any close second and any likely form with one or two more bound waters, which may last only among outer ones. The lowest of those was then taken, by that method and the potential's vibrations, or by DFT's own where those were in doubt. It's used in every method. The model with no outer waters uses the form from which that cluster was begun, which needn't be its own lowest. Except under its clusters, a species is described below as it is with no outer waters.", "outer_waters": "The learned potential searched about 250 arrangements of the outer waters on that form, and B3LYP-D4 relaxed the whole of the likeliest cluster in which the solute keeps its protons and ligands. Its vibrations are from one-sided differences of DFT's forces, less the potential's estimate of their anharmonic error. A solute X has the chemical potential of X(H₂O)₁₂, less that of (H₂O)₁₂ at a twelfth of the liquid's concentration. One minimum so stands for the liquid's many arrangements. Bound waters may come off as it relaxes, which leaves more than 12 outer ones, and those further ones are subtracted at water's own chemical potential. The solute's conformation isn't searched again among the waters, so it may keep an inner hydrogen bond that they would really open. A free ligand, or an ion with only water's ligands, usually has the mean of two or three independent searches. Any CCSD(T) value with outer waters is ωB97M-V's, plus what CCSD(T) changes in the reaction without them, in which each proton is for this counted as H₃O⁺ less H₂O. There is none if a species has another form among the waters.", "free_energies": "All methods share the terms for nuclear motion: a rigid rotor with B3LYP-D4's unscaled harmonic vibrations, from differences of its forces, with Grimme's free-rotor entropy for modes under about 100 cm⁻¹. Small imaginary wavenumbers, which waters' nearly free turns often give, count as real. The terms include the spin's multiplicity and the symmetry number, which for a complex and its clusters is that of its donors on the nearest ideal polyhedron, halved if it's chiral and its ligand isn't. A linear complex has the whole molecule's, if that is larger. Other forms, conformers and orbital degeneracy aren't counted. Solutes are at 1 mol/L, and water is the pure liquid.", "stand_ins": "So it searched again, with a closed-shell element standing in for the centre, for the outer waters of [Hf(C₆H₅O₇)(OH)(H₂O)₃], and for the forms and outer waters of [Hf(C₆H₅O₇)(OH)₂(H₂O)₂]⁻. DFT relaxed both results with the real element, and the second was taken if it was clearly lower or a new form.", "energies": "Final energies are single points by PySCF, in the def2-TZVPD basis with density fitting, in SMD's continuum of water at 25 °C, with SMD18's radii for Br and I and at least 2 Å for each metal. Elements past Kr have def2's scalar-relativistic core potentials, and there is no other relativity, no spin–orbit coupling and no counterpoise correction. The second continuum is C-PCM, with 1.2 times the van der Waals radii (1.32 Å for H, and at least 2.4 Å for metals) and no surface tensions. The values in a vacuum are on the same structures. There most ions with two or more negative charges don't bind their last electrons, which only the basis holds in.", "water": "With outer waters, a water molecule's chemical potential is the step from (H₂O)₁₂ to (H₂O)₁₃, by the means of about 16 searches of each. Without them, it's that of one molecule in the continuum, at 55.34 mol/L.", "protons": "With outer waters, the proton's chemical potential is calculated, as the step from (H₂O)₁₂ to H⁺(H₂O)₁₂. Without them it isn't calculated: its hydration free energy is −1112.5 kJ/mol, which Tissandier and colleagues derived from measurements (as given by Kelly, Cramer and Truhlar, J. Phys. Chem. B 111, 408).", "properties": "Charges, spins and Wiberg's bond orders are of ωB97M-V's orbitals in SMD, in intrinsic atomic orbitals that are built on the free atoms' Hartree–Fock orbitals. The frontier levels are that calculation's too, where the lowest empty one is often a diffuse state, and the dipole is about the centre of mass.", "tests": "Of 464 species that were searched again with twice the starts, 13 came out over 14 kJ/mol lower with outer waters, which is 2.5 powers of ten in a constant, and 13 as much higher. The largest fall was 25 kJ/mol. Of 925 searches of outer waters on ions that had several, 1 ended over 25 kJ/mol above their middle one, or the lower of two. Such a stray is left out, but wouldn't be noticed in a complex with a ligand, which nearly always has only one. In 189 reactions with no outer waters, ωB97M-V/def2-QZVPPD was 2.9 kJ/mol from the main method on average (4.2% of their free energies' mean size). In 189 reactions with no outer waters, ωB97M-V by Psi4 was 0.9 kJ/mol from the main method on average (1.3% of their free energies' mean size).", "runs": "The runs below include those on rival forms, whose warnings needn't apply to the forms that are used."}, "results": [{"model": "with 12 outer waters", "equation": "[Hf(C₆H₅O₇)(OH)(H₂O)₃] ⇌ [Hf(C₆H₅O₇)(OH)₂(H₂O)₂]⁻ + H⁺", "known_error": "Against 183 pKa values of complexes and oxoacids that were measured, or follow from measured constants, ωB97M-V's values with 12 outer waters were 1.6 powers of ten off on average (26% of their mean size), with a mean error of −0.3. The other methods' average misses were: PBE0-D3(BJ) 2.2, r²SCAN-D4 2.6, CCSD(T) 2.1 (on 81). Between like-charged cases that differ only in the ion or the ligand, the 1548 changes were off by 55% of their measured mean size, and 90% of the 1221 of a power of ten or more had the right sign. Within one oxidation state, the 563 changes were off by 80% of their measured mean size, and 85% of the 362 of a power of ten or more had the right sign. The check of ωB97M-V, whose marks were 2 powers of ten, 50% and 85%, was missed. For the 50 with this case's charges, the mean error was −1.0, with a standard deviation of 2.2. For the 13 with this ligand, the mean error was −0.9, with a standard deviation of 1.4. Too few have this ion to give an error for those.", "scatter": "Independent searches of one solute's outer waters scatter by about 6 kJ/mol, which here is a standard deviation of about 1.4 in the value.", "pKa": {"ωB97M-V": 6.9, "PBE0-D3(BJ)": 6.5, "r²SCAN-D4": 5.6}, "agreement": "The 3 methods agree in sign, and span 1.3, or 19% of ωB97M-V's value. They share the structures and the model of the water, whose errors aren't in that spread."}, {"model": "with no outer waters", "equation": "[Hf(C₆H₅O₇)(OH)(H₂O)₃] ⇌ [Hf(C₆H₅O₇)(OH)₂(H₂O)₂]⁻ + H⁺", "known_error": "Against 184 pKa values of complexes and oxoacids that were measured, or follow from measured constants, ωB97M-V's values with no outer waters were 3.7 powers of ten off on average (61% of their mean size), with a mean error of −1.6. The other methods' average misses were: PBE0-D3(BJ) 3.7, r²SCAN-D4 3.6, LC-ωPBE-D3(BJ) 3.8, CCSD(T) 4.3 (on 98). Between like-charged cases that differ only in the ion or the ligand, the 1583 changes were off by 91% of their measured mean size, and 87% of the 1256 of a power of ten or more had the right sign. Within one oxidation state, the 564 changes were off by 118% of their measured mean size, and 85% of the 363 of a power of ten or more had the right sign. The check of ωB97M-V, whose marks were 2 powers of ten, 50% and 85%, was missed. For the 51 with this case's charges, the mean error was −1.4, with a standard deviation of 3.9. For the 13 with this ligand, the mean error was −1.4, with a standard deviation of 2.1. Too few have this ion to give an error for those.", "pKa": {"ωB97M-V": 2.4, "PBE0-D3(BJ)": 4.6, "r²SCAN-D4": 3.4, "LC-ωPBE-D3(BJ)": 5.1}, "agreement": "The 4 methods agree in sign, and span 2.7, or 112% of ωB97M-V's value. They share the structures and the model of the water, whose errors aren't in that spread.", "in_another_continuum": {"ωB97M-V in C-PCM": -0.8}}], "free_energy's_parts_kJ_per_mol": {"ωB97M-V energy in a vacuum": 1189.0, "ωB97M-V SMD solvation": -9.8, "the protons' cited hydration": -1112.5, "B3LYP-D4 nuclear motion, with spin and symmetry": -52.9, "total with no outer waters": 13.7, "ωB97M-V change to the model with outer waters": 25.7, "total with 12 outer waters": 39.4}, "species": [{"species": "[Hf(C₆H₅O₇)(OH)(H₂O)₃]", "spin": "singlet", "coordination_number": 7, "shape": "distorted capped trigonal prismatic", "opposite_each_other": ["H₂O and carboxyl O (like atom 4) of C₆H₅O₇"], "bonds_to_the_centre": [{"donor": "alcohol O of C₆H₅O₇", "B3LYP-D4_lengths_Å": [2.078], "ωB97M-V_bond_orders": [0.62]}, {"donor": "carboxyl O (like atom 4) of C₆H₅O₇", "B3LYP-D4_lengths_Å": [2.114], "ωB97M-V_bond_orders": [0.56]}, {"donor": "carboxyl O (like atom 2) of C₆H₅O₇", "B3LYP-D4_lengths_Å": [2.215], "ωB97M-V_bond_orders": [0.42]}, {"donor": "OH", "B3LYP-D4_lengths_Å": [2.03], "ωB97M-V_bond_orders": [0.81]}, {"donor": "H₂O", "B3LYP-D4_lengths_Å": [2.261, 2.262, 2.264], "ωB97M-V_bond_orders": [0.37, 0.36, 0.37]}], "ωB97M-V_charges_e": {"Hf": 1.76, "C₆H₅O₇": -1.93, "H₂O, on average": 0.22, "OH": -0.48}, "the_ligands'_movable_protons_are_on": {"carboxyl O (like atom 4)": 1}, "most_positive_proton": {"on": "O", "ωB97M-V_charge_e": 0.448, "B3LYP-D4_bond_length_Å": 0.972}, "ωB97M-V_levels_eV": {"highest filled": -9.803, "lowest empty": 0.55}, "ωB97M-V_dipole_D": 22.39, "ωB97M-V_SMD_solvation_energy_kJ_per_mol": -339.3, "B3LYP-D4_zero_point_energy_kJ_per_mol": 537.5, "symmetry_number": 0.5, "searched": {"relaxations by the learned potential": 924, "constitutions ranked by DFT": 90, "forms that DFT began to relax": 19}, "other_forms": [{"form": "[Hf(C₆H₆O₇)(OH)₂(H₂O)₂]", "spin": "singlet", "shape": "pentagonal bipyramidal", "donors": {"alcohol OH of C₆H₆O₇": 1, "carboxyl O (like atom 4) of C₆H₆O₇": 1, "carboxyl O (like atom 2) of C₆H₆O₇": 1, "OH": 2, "H₂O": 2}, "the_ligands'_movable_protons_are_on": {"alcohol O, bound to the centre": 1, "carboxyl O (like atom 4)": 1}, "free_energy_above_it_with_no_outer_waters_kJ_per_mol": {"ωB97M-V": 9.4, "PBE0-D3(BJ)": 11.9, "r²SCAN-D4": 11.8, "LC-ωPBE-D3(BJ)": 11.8}}, {"form": "[Hf(C₆H₆O₇)(OH)₂(H₂O)]", "spin": "singlet", "shape": "octahedral", "donors": {"alcohol OH of C₆H₆O₇": 1, "carboxyl O (like atom 4) of C₆H₆O₇": 1, "carboxyl O (like atom 2) of C₆H₆O₇": 1, "OH": 2, "H₂O": 1}, "the_ligands'_movable_protons_are_on": {"alcohol O, bound to the centre": 1, "carboxyl O (like atom 4)": 1}, "free_energy_above_it_with_no_outer_waters_kJ_per_mol": {"ωB97M-V": 4.7, "PBE0-D3(BJ)": 0.2, "r²SCAN-D4": 7.3, "LC-ωPBE-D3(BJ)": 1.4}}], "B3LYP-D4_harmonic_wavenumbers_cm⁻¹": "27 52 67 72 74 83 98 116 133 140 147 160 175 196 203 220 221 235 239 256 273 280 300 306 315 326 330 332 354 356 380 410 430 482 512 544 557 569 584 596 606 611 621 682 724 744 828 858 906 913 938 948 962 1070 1094 1166 1201 1268 1296 1316 1340 1359 1379 1390 1399 1486 1546 1581 1584 1643 1668 1748 2948 3054 3058 3126 3158 3734 3738 3741 3810 3819 3824 3833", "B3LYP-D4_atoms_Å": "Hf 0.000 0.000 0.000; O -1.330 -1.364 0.831; C -2.328 -0.815 1.674; C -1.739 -0.532 3.069; C -0.494 0.347 3.123; O 0.205 0.514 2.041; O -0.157 0.849 4.200; C -3.497 -1.809 1.802; C -4.071 -2.288 0.483; O -3.205 -2.445 -0.512; O -5.251 -2.561 0.326; C -2.798 0.527 1.043; O -1.936 1.050 0.238; O -3.886 1.031 1.330; H -1.452 -1.499 3.515; H -2.502 -0.091 3.726; H -3.123 -2.707 2.322; H -4.307 -1.387 2.407; O 0.284 2.189 -0.503; O 2.014 0.172 -0.196; O 0.585 -2.061 -0.722; O -0.692 0.003 -2.153; H -2.301 -2.121 -0.191; H -0.486 2.729 -0.746; H 1.025 2.460 -1.069; H 2.623 -0.562 -0.037; H -0.094 -2.744 -0.858; H 1.239 -2.157 -1.434; H -0.974 -0.840 -2.549; H -1.348 0.669 -2.423", "forms_compared_with_outer_waters": {"about": "Each is from its own search, and as DFT left it. Their free energies are by ωB97M-V and the learned potential's vibrations, and are unsure by about 10 kJ/mol. ", "forms": [{"form": "[Hf(C₆H₅O₇)(OH)(H₂O)₃]", "spin": "singlet", "shape": "capped trigonal prismatic", "donors": {"alcohol O of C₆H₅O₇": 1, "carboxyl O (like atom 4) of C₆H₅O₇": 1, "carboxyl O (like atom 2) of C₆H₅O₇": 1, "H₂O": 3, "OH": 1}, "the_ligands'_movable_protons_are_on": {"carboxyl O (like atom 4)": 1}, "free_energy_kJ_per_mol": 0}, {"form": "[Hf(C₆H₅O₇)(OH)(H₂O)₄]", "spin": "singlet", "shape": "square antiprismatic", "donors": {"alcohol O of C₆H₅O₇": 1, "carboxyl O (like atom 4) of C₆H₅O₇": 1, "carboxyl O (like atom 2) of C₆H₅O₇": 1, "H₂O": 4, "OH": 1}, "the_ligands'_movable_protons_are_on": {"carboxyl O (like atom 4)": 1}, "free_energy_kJ_per_mol": 3}, {"form": "[Hf(C₆H₆O₇)(OH)₂(H₂O)₂]", "spin": "singlet", "shape": "pentagonal bipyramidal", "donors": {"alcohol OH of C₆H₆O₇": 1, "carboxyl O (like atom 4) of C₆H₆O₇": 1, "carboxyl O (like atom 2) of C₆H₆O₇": 1, "OH": 2, "H₂O": 2}, "the_ligands'_movable_protons_are_on": {"alcohol O, bound to the centre": 1, "carboxyl O (like atom 4)": 1}, "free_energy_kJ_per_mol": 38}]}, "its_clusters_with_outer_waters": [{"hydrogen_bonds_given_to_the_outer_waters": 6, "hydrogen_bonds_taken_from_them": 8, "ωB97M-V_charge_on_them_e": 0.07, "B3LYP-D4_bonds_to_the_centre_Å": {"alcohol O of C₆H₅O₇": [2.116], "carboxyl O (like atom 4) of C₆H₅O₇": [2.135], "carboxyl O (like atom 2) of C₆H₅O₇": [2.238], "OH": [2.071], "H₂O": [2.167, 2.211, 2.247]}, "ωB97M-V_chemical_potential_less_that_with_no_outer_waters_kJ_per_mol": -54.3}], "the_first_cluster's_B3LYP-D4_atoms_Å": "Hf 0.000 0.000 0.000; O -1.144 -1.363 1.145; C -2.139 -0.804 1.987; C -1.505 -0.256 3.277; C -0.332 0.700 3.110; O 0.261 0.786 1.968; O 0.049 1.351 4.096; C -3.177 -1.886 2.342; C -3.802 -2.542 1.132; O -2.991 -2.740 0.099; O -4.972 -2.895 1.081; C -2.804 0.351 1.195; O -2.047 0.858 0.290; O -3.960 0.722 1.430; H -1.121 -1.111 3.858; H -2.266 0.234 3.901; H -2.661 -2.680 2.907; H -3.971 -1.480 2.978; O 0.068 2.139 -0.686; O 2.019 0.367 -0.275; O 0.817 -2.009 -0.431; O -0.882 -0.310 -1.955; H -2.094 -2.304 0.308; H -0.739 2.575 -1.060; H 0.870 2.446 -1.180; H 2.673 -0.197 0.162; H 0.253 -2.824 -0.590; H 1.513 -2.003 -1.138; H -0.441 -0.777 -2.720; H -1.794 -0.022 -2.246; O -3.660 -2.526 -2.668; H -3.441 -2.637 -1.721; H -3.528 -1.563 -2.831; O -3.315 0.226 -2.816; H -3.434 0.763 -3.613; H -4.040 0.489 -2.180; O -6.201 -1.941 -1.326; H -5.514 -2.206 -1.969; H -5.898 -2.359 -0.495; O -0.478 -4.242 -0.988; H -0.815 -4.141 -1.911; H -1.271 -4.383 -0.447; O 2.334 2.845 3.610; H 2.515 2.745 2.664; H 1.517 2.311 3.757; O 2.563 -1.539 -2.447; H 1.834 -1.532 -3.106; H 2.543 -0.653 -2.039; O 0.231 -1.626 -3.961; H -0.324 -2.450 -3.934; H 0.098 -1.237 -4.839; O -1.396 -3.734 -3.534; H -2.280 -3.327 -3.324; H -1.565 -4.441 -4.176; O -5.296 0.696 -1.076; H -4.896 0.786 -0.186; H -5.687 -0.209 -1.095; O -2.407 3.022 -1.336; H -2.693 2.706 -2.207; H -2.576 2.261 -0.735; O 2.543 2.552 -1.686; H 2.665 2.328 -2.622; H 2.567 1.682 -1.202; O 0.199 -3.417 2.427; H -0.254 -2.678 1.957; H 0.851 -3.740 1.788"}, {"species": "[Hf(C₆H₅O₇)(OH)₂(H₂O)₂]⁻", "spin": "singlet", "coordination_number": 7, "shape": "capped octahedral", "opposite_each_other": ["H₂O and carboxyl O (like atom 4) of C₆H₅O₇", "OH and alcohol O of C₆H₅O₇"], "bonds_to_the_centre": [{"donor": "alcohol O of C₆H₅O₇", "B3LYP-D4_lengths_Å": [2.118], "ωB97M-V_bond_orders": [0.54]}, {"donor": "carboxyl O (like atom 4) of C₆H₅O₇", "B3LYP-D4_lengths_Å": [2.155], "ωB97M-V_bond_orders": [0.5]}, {"donor": "carboxyl O (like atom 2) of C₆H₅O₇", "B3LYP-D4_lengths_Å": [2.237], "ωB97M-V_bond_orders": [0.4]}, {"donor": "OH", "B3LYP-D4_lengths_Å": [2.041, 2.042], "ωB97M-V_bond_orders": [0.78, 0.77]}, {"donor": "H₂O", "B3LYP-D4_lengths_Å": [2.346, 2.348], "ωB97M-V_bond_orders": [0.3, 0.3]}], "ωB97M-V_charges_e": {"Hf": 1.71, "C₆H₅O₇": -2.04, "H₂O, on average": 0.18, "OH, on average": -0.51}, "the_ligands'_movable_protons_are_on": {"carboxyl O (like atom 4)": 1}, "most_positive_proton": {"on": "O", "ωB97M-V_charge_e": 0.434, "B3LYP-D4_bond_length_Å": 0.971}, "ωB97M-V_levels_eV": {"highest filled": -9.584, "lowest empty": 0.679}, "ωB97M-V_dipole_D": 15.31, "ωB97M-V_SMD_solvation_energy_kJ_per_mol": -349.1, "B3LYP-D4_zero_point_energy_kJ_per_mol": 502.4, "symmetry_number": 0.5, "searched": {"relaxations by the learned potential": 616, "constitutions ranked by DFT": 64, "forms that DFT began to relax": 18}, "other_forms": [{"form": "[Hf(C₆H₅O₇)(OH)₂(H₂O)]⁻", "spin": "singlet", "shape": "octahedral", "donors": {"alcohol OH of C₆H₅O₇": 1, "carboxyl O (like atom 4) of C₆H₅O₇": 1, "carboxyl O (like atom 2) of C₆H₅O₇": 1, "OH": 2, "H₂O": 1}, "the_ligands'_movable_protons_are_on": {"alcohol O, bound to the centre": 1}, "free_energy_above_it_with_no_outer_waters_kJ_per_mol": {"ωB97M-V": -1.8, "PBE0-D3(BJ)": -8.1, "r²SCAN-D4": -1.4, "LC-ωPBE-D3(BJ)": -8.3}}, {"form": "[Hf(C₆H₆O₇)(OH)₃(H₂O)]⁻", "spin": "singlet", "shape": "octahedral", "donors": {"alcohol O of C₆H₆O₇": 1, "carboxyl O (like atom 2) of C₆H₆O₇": 1, "OH": 3, "H₂O": 1}, "the_ligands'_movable_protons_are_on": {"carboxyl O (like atom 4)": 2}, "free_energy_above_it_with_no_outer_waters_kJ_per_mol": {"ωB97M-V": 6.5, "PBE0-D3(BJ)": 2.1, "r²SCAN-D4": 5.3, "LC-ωPBE-D3(BJ)": 4.7}}], "B3LYP-D4_harmonic_wavenumbers_cm⁻¹": "37 49 68 70 81 83 96 105 125 133 143 152 172 186 201 215 218 228 238 249 271 288 292 296 317 324 348 382 408 430 436 479 506 525 540 548 558 561 566 591 595 628 670 724 778 813 860 904 918 933 966 1006 1069 1106 1142 1239 1249 1294 1321 1337 1368 1393 1402 1407 1528 1548 1573 1626 1652 1728 2550 3049 3054 3122 3153 3736 3740 3813 3817 3829 3835", "B3LYP-D4_atoms_Å": "Hf 0.000 0.000 0.000; O 2.114 0.123 0.040; C 2.813 -0.860 -0.694; C 2.829 -0.482 -2.192; C 1.470 -0.269 -2.854; O 0.430 -0.061 -2.111; O 1.402 -0.271 -4.090; C 4.250 -0.986 -0.146; C 4.972 0.339 0.038; O 6.185 0.452 -0.080; O 4.223 1.370 0.390; C 2.058 -2.204 -0.538; O 0.826 -2.070 -0.200; O 2.615 -3.286 -0.767; H 3.378 0.469 -2.304; H 3.377 -1.235 -2.775; H 4.206 -1.441 0.859; H 4.865 -1.637 -0.777; O 0.455 -0.698 2.195; O -0.012 1.814 0.936; O -1.582 1.313 -1.131; O -1.729 -1.007 0.400; H 0.573 1.963 1.691; H -0.096 -0.281 2.878; H -1.386 1.363 -2.082; H -1.712 -1.878 0.820; H -1.591 2.229 -0.808; H 3.239 1.055 0.357; H 1.373 -0.499 2.442", "forms_compared_with_outer_waters": {"about": "Each is from its own search, and as DFT left it. Their free energies are by ωB97M-V and the learned potential's vibrations, and are unsure by about 10 kJ/mol. ", "forms": [{"form": "[Hf(C₆H₅O₇)(OH)₂(H₂O)₂]⁻", "spin": "singlet", "shape": "capped trigonal prismatic", "donors": {"alcohol O of C₆H₅O₇": 1, "carboxyl O (like atom 4) of C₆H₅O₇": 1, "carboxyl O (like atom 2) of C₆H₅O₇": 1, "H₂O": 2, "OH": 2}, "the_ligands'_movable_protons_are_on": {"carboxyl O (like atom 4)": 1}, "free_energy_kJ_per_mol": 0}, {"form": "[Hf(C₆H₅O₇)(OH)₂(H₂O)₃]⁻", "spin": "singlet", "shape": "dodecahedral", "donors": {"alcohol O of C₆H₅O₇": 1, "carboxyl O (like atom 4) of C₆H₅O₇": 1, "carboxyl O (like atom 2) of C₆H₅O₇": 1, "H₂O": 3, "OH": 2}, "the_ligands'_movable_protons_are_on": {"carboxyl O (like atom 4)": 1}, "free_energy_kJ_per_mol": 4}, {"form": "[Hf(C₆H₆O₇)(OH)₃(H₂O)]⁻", "spin": "singlet", "shape": "octahedral", "donors": {"alcohol O of C₆H₆O₇": 1, "carboxyl O (like atom 2) of C₆H₆O₇": 1, "OH": 3, "H₂O": 1}, "the_ligands'_movable_protons_are_on": {"carboxyl O (like atom 4)": 2}, "free_energy_kJ_per_mol": 24}]}, "its_clusters_with_outer_waters": [{"hydrogen_bonds_given_to_the_outer_waters": 4, "hydrogen_bonds_taken_from_them": 9, "ωB97M-V_charge_on_them_e": -0.23, "B3LYP-D4_bonds_to_the_centre_Å": {"alcohol O of C₆H₅O₇": [2.089], "carboxyl O (like atom 4) of C₆H₅O₇": [2.175], "carboxyl O (like atom 2) of C₆H₅O₇": [2.263], "OH": [2.085, 2.087], "H₂O": [2.244, 2.268]}, "ωB97M-V_chemical_potential_less_that_with_no_outer_waters_kJ_per_mol": -35.7}], "the_first_cluster's_B3LYP-D4_atoms_Å": "Hf 0.000 0.000 0.000; O 2.069 0.261 0.123; C 2.893 -0.748 -0.423; C 3.025 -0.544 -1.949; C 1.701 -0.440 -2.698; O 0.611 -0.502 -2.026; O 1.704 -0.301 -3.935; C 4.275 -0.706 0.262; C 4.891 0.677 0.357; O 6.104 0.864 0.336; O 4.062 1.688 0.523; C 2.217 -2.115 -0.146; O 0.968 -2.042 0.133; O 2.866 -3.171 -0.209; H 3.586 0.385 -2.142; H 3.609 -1.362 -2.399; H 4.165 -1.052 1.304; H 4.986 -1.376 -0.235; O -0.185 -0.767 2.126; O -0.182 1.737 1.139; O -0.886 1.506 -1.407; O -1.782 -1.040 -0.310; H -0.130 2.558 0.628; H -0.486 -0.207 2.891; H -0.928 1.282 -2.374; H -1.837 -1.950 0.016; H -1.743 1.961 -1.168; H 3.106 1.314 0.443; H 0.576 -1.317 2.479; O -3.260 2.559 -0.801; H -3.201 3.304 -0.183; H -3.602 1.805 -0.260; O -3.860 0.334 0.672; H -3.129 -0.244 0.312; H -4.681 -0.171 0.587; O -1.061 0.802 -4.061; H -0.175 0.393 -4.147; H -1.646 0.061 -3.770; O -2.642 -1.157 -2.897; H -2.345 -1.107 -1.949; H -3.582 -0.925 -2.877; O 7.874 -1.252 -0.086; H 7.252 -0.505 0.068; H 8.755 -0.860 0.009; O -2.519 1.989 2.519; H -1.683 1.954 1.984; H -3.126 1.405 2.018; O -2.220 -2.702 2.510; H -3.041 -2.383 2.107; H -1.574 -1.977 2.362; O -0.623 -4.239 0.753; H -0.081 -3.480 0.438; H -1.262 -3.822 1.371; O 1.324 1.956 3.414; H 0.842 1.902 2.551; H 0.705 1.517 4.022; O -1.090 0.573 4.300; H -1.762 1.100 3.791; H -1.592 -0.032 4.866; O 1.810 -2.176 3.163; H 1.695 -2.278 4.120; H 1.843 -3.099 2.802; O 1.886 -4.657 1.964; H 2.321 -4.287 1.163; H 0.944 -4.704 1.686"}], "run_times": ["a search by a learned potential (OrbMol-v2, with a cheap continuum), with single points by B3LYP-D4 in C-PCM water in PySCF (39 atoms): 794 s on 16 vCPUs (Intel Xeon).", "relaxation of the likeliest forms by B3LYP-D4 in C-PCM water, in PySCF, 5 runs (32 to 36 atoms): 871 to 1,628 s each on 16 vCPUs (AMD EPYC).", "a search by a learned potential (OrbMol-v2, with a cheap continuum), with single points and forces by B3LYP-D4 in C-PCM water in PySCF, 3 runs (36 to 38 atoms): 1,244 to 1,363 s each on 16 vCPUs (AMD EPYC).", "a search by a learned potential (OrbMol-v2, with a cheap continuum), with single points by B3LYP-D4 in C-PCM water in PySCF (3 atoms): 18 s on 8 vCPUs (AMD EPYC).", "relaxation of the likeliest forms by B3LYP-D4 in C-PCM water, in PySCF (3 atoms): 17 s on 4 vCPUs (AMD EPYC).", "vibrations by B3LYP-D4 in C-PCM water, in PySCF (3 atoms): 5 s on 4 vCPUs (AMD EPYC).", "def2-TZVPD single points in PySCF, in four functionals in SMD water, and in ωB97M-V also in C-PCM and a vacuum (3 atoms): 11 s on 4 vCPUs (AMD EPYC).", "def2-TZVPD single points in PySCF, in four functionals in SMD water, and in ωB97M-V also in C-PCM and a vacuum, 4 runs (33 atoms): 826 to 1,001 s each on 16 vCPUs (AMD EPYC, Intel Xeon).", "def2-TZVPD single points in PySCF, in four functionals in SMD water, and in ωB97M-V also in C-PCM and a vacuum, 11 runs (26 to 30 atoms): 803 to 1,474 s each on 8 vCPUs (AMD EPYC, Intel Xeon).", "vibrations by B3LYP-D4 in C-PCM water, in PySCF, 4 runs (29 to 30 atoms): 1,039 to 1,365 s each on 32 vCPUs (AMD EPYC, Intel Xeon).", "vibrations by B3LYP-D4 in C-PCM water, in PySCF, 2 runs (26 to 27 atoms): 1,160 to 1,531 s each on 16 vCPUs (AMD EPYC).", "a search for forms with more bound waters by a learned potential (OrbMol-v2, with a cheap continuum), with single points by B3LYP-D4 in C-PCM water in PySCF, 2 runs (32 to 33 atoms): 105 to 166 s each on 8 vCPUs (AMD EPYC, Intel Xeon).", "a search of outer waters by a learned potential (OrbMol-v2, with a cheap continuum), 6 runs (65 to 69 atoms): 1,017 to 1,799 s each on 32 vCPUs (AMD EPYC, Intel Xeon).", "relaxation with outer waters by B3LYP-D4 in C-PCM water, in PySCF, 12 runs (65 to 69 atoms): 728 to 2,103 s each on 32 vCPUs (AMD EPYC, Intel Xeon).", "a search of outer waters by a learned potential (OrbMol-v2, with a cheap continuum), with a closed-shell stand-in for the centre, 6 runs (65 to 69 atoms): 1,471 to 3,009 s each on 32 vCPUs (AMD EPYC, Intel Xeon).", "def2-TZVPD single points in PySCF, in three functionals in SMD water, 6 runs (65 to 69 atoms): 644 to 1,578 s each on 60 vCPUs (AMD EPYC, Intel Xeon).", "vibrations with outer waters by B3LYP-D4 in C-PCM water, in PySCF, 9 runs (65 to 66 atoms): 2,706 to 4,833 s each on 32 vCPUs (AMD EPYC, Intel Xeon).", "a search by a learned potential (OrbMol-v2, with a cheap continuum and a closed-shell stand-in for the centre), with single points and forces by B3LYP-D4 in C-PCM water in PySCF (38 atoms): 1,185 s on 16 vCPUs (Intel Xeon)."]}